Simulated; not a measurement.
{"formula": "BaPdO3", "space_group": "C2/m", "property": "band gap", "method": {"name": "HSE06, without phonons or spin–orbit coupling, but for the values that name the coupling", "program": "dft", "known_error": "We have no test on such crystals, and in our tests on nine compounds of Pd, Pt or Ir without moments, none an oxide, fluoride or chloride, HSE06 missed the measured gap by 0.3 eV on average, either way."}, "notes": ["If this gap lies between the filled and the empty d levels of Pd, excitations within that shell can absorb light far below it.", "HSE06's band edges were sought on its k-mesh, at points where the ground state's bands lie at or near their edges, and where its own levels pointed to a narrower gap. So a place that symmetry doesn't fix is usually taken from those bands, and is only rough.", "Coordinates of k are in the reciprocal axes of the conventional cell."], "caution": "The crystal's structure or ground state is in some doubt; see the notes after the results.", "values": {"band_gap_eV": 3.21, "gap_type": "indirect", "valence_top_at": "zone-boundary point k = (0.5, 0.5, 0)", "conduction_bottom_at": "near k = (0.29, 0.52, 0.41)", "least_direct_gap_eV": 3.43, "least_direct_gap_at": "Γ", "band_gap_with_spin_orbit_eV": 3.2}, "structure": {"cell": {"a": 10.012, "b": 5.702, "c": 5.316, "beta": 100.14}, "sites": [["Ba", "4i", 0.3321, 0, 0.2619], ["Pd", "2a", 0, 0, 0], ["Pd", "2c", 0, 0, 0.5], ["O", "4i", 0.1537, 0, 0.8029], ["O", "8j", 0.0774, 0.2297, 0.2778]], "relaxed_in": "r²SCAN", "starting_structure": "a calculated one from the Open Quantum Materials Database"}, "ground_state": {"method": "r²SCAN", "program": "dft", "energy_above_hull_meV_per_atom": 16, "band_gap_eV": 1.83, "magnetic_order": "none"}, "notes_on_the_results": {"notes": ["The gap with spin–orbit coupling is HSE06's, less the 0.01 eV that the coupling takes from the gap in r²SCAN on this structure.", "The remaining notes are on the crystal's structure and ground state.", "The crystal lies 16 meV per atom above another structure of this formula, one built by analogy with a form of BaMnO₃, in space group P6_3cm."]}, "run_times": {"this_property": ["HSE06 single point with band energies (10 atoms, 64 k-points, bands at 5 k-points): 15 s on 16 vCPUs (AMD EPYC).", "r²SCAN+SOC single point with band energies (10 atoms, 72 k-points, with a search for the band edges over many further k-points): 12 s on 16 vCPUs (AMD EPYC).", "Together these used 7.2 vCPU-minutes.", "Of these, the runs added for a study of the band edges with spin–orbit coupling (methods run: r²SCAN+SOC) used 3.2 vCPU-minutes.", "A calculation may also rest on runs that weren't added for it."]}}